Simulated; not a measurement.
{"formula": "Lu3AlO6", "space_group": "R-3", "property": "infrared spectrum", "method": {"name": "r²SCAN, from the harmonic vibrations at Γ and the Born charges", "program": "dft", "known_error": "In our tests of r²SCAN on 200 measured infrared and Raman lines of 41 crystals, half of the frequencies were within 1.6% and nine in ten within 7%, soft ones worst, but no intensity was compared with a measurement."}, "notes": ["By symmetry, the optical modes are 9Ag + 9Eg, seen in Raman spectra alone; and 10Au + 10Eu, seen in infrared spectra alone.", "Only a few kinds of bond are examined in naming a mode's motion, so it may also stretch others.", "The lines are at their harmonic, transverse frequencies. Stability away from Γ wasn't calculated. Intensities are areas, averaged over directions and for a mole of the formula as it's written. A relative one has the largest as 100, and is null where symmetry forbids the line. Brackets give the direction of the field that is absorbed. Only the main shares of the kinetic energy are given.", "The remaining notes are on the crystal's structure and ground state.", "The gap in r²SCAN is typically 20 to 30% too narrow, by our tests."], "caution": "Some of these results are doubtful; see the notes after them.", "structure": {"cell": {"a": 9.06, "c": 10.428}, "sites": [["Lu", "18f", 0.0418, 0.2679, 0.2034], ["Al", "3a", 0, 0, 0], ["Al", "3b", 0, 0, 0.5], ["O", "18f", 0.0274, 0.1818, 0.8888], ["O", "18f", 0.0272, 0.1975, 0.4028]], "relaxed_in": "r²SCAN", "starting_structure": "a calculated one from the Materials Project"}, "values": {"infrared_active_lines": 20, "strongest_line_cm-1": 289, "its_intensity_km_per_mol": 1461, "total_intensity_km_per_mol": 7571, "highest_polar_longitudinal_frequency_cm-1": 676, "lines": [{"frequency_cm-1": 96, "symmetry": "Eu (⊥ c)", "relative_intensity": 0, "raman_active": false, "kinetic_energy": "Lu 91%"}, {"frequency_cm-1": 104, "symmetry": "Au (∥ c)", "relative_intensity": 0, "raman_active": false, "kinetic_energy": "Lu 93%"}, {"frequency_cm-1": 115, "symmetry": "Ag", "relative_intensity": null, "raman_active": true, "kinetic_energy": "Lu 98%"}, {"frequency_cm-1": 128, "symmetry": "Eg", "relative_intensity": null, "raman_active": true, "kinetic_energy": "Lu 98%"}, {"frequency_cm-1": 135, "symmetry": "Ag", "relative_intensity": null, "raman_active": true, "kinetic_energy": "Lu 99%"}, {"frequency_cm-1": 148, "symmetry": "Eu (⊥ c)", "relative_intensity": 0, "raman_active": false, "kinetic_energy": "Lu 91%"}, {"frequency_cm-1": 157, "symmetry": "Eg", "relative_intensity": null, "raman_active": true, "kinetic_energy": "Lu 97%"}, {"frequency_cm-1": 163, "symmetry": "Au (∥ c)", "relative_intensity": 0, "raman_active": false, "kinetic_energy": "Lu 90%"}, {"frequency_cm-1": 186, "symmetry": "Ag", "relative_intensity": null, "raman_active": true, "kinetic_energy": "Lu 98%"}, {"frequency_cm-1": 205, "symmetry": "Eg", "relative_intensity": null, "raman_active": true, "kinetic_energy": "Lu 99%"}, {"frequency_cm-1": 279, "symmetry": "Au (∥ c)", "relative_intensity": 37, "raman_active": false, "kinetic_energy": "O 57%, Lu 23%, Al 21%", "motion": "shifts AlO₆ groups"}, {"frequency_cm-1": 281, "symmetry": "Eg", "relative_intensity": null, "raman_active": true, "kinetic_energy": "O 98%", "motion": "turns AlO₆ groups"}, {"frequency_cm-1": 289, "symmetry": "Eu (⊥ c)", "relative_intensity": 100, "raman_active": false, "kinetic_energy": "O 67%, Al 17%, Lu 16%", "motion": "shifts AlO₆ groups"}, {"frequency_cm-1": 290, "symmetry": "Au (∥ c)", "relative_intensity": 0, "raman_active": false, "kinetic_energy": "Al 55%, O 39%", "motion": "shifts AlO₆ groups"}, {"frequency_cm-1": 319, "symmetry": "Eu (⊥ c)", "relative_intensity": 17, "raman_active": false, "kinetic_energy": "O 50%, Al 43%", "motion": "shifts AlO₆ groups"}, {"frequency_cm-1": 330, "symmetry": "Ag", "relative_intensity": null, "raman_active": true, "kinetic_energy": "O 99%", "motion": "turns AlO₆ groups"}, {"frequency_cm-1": 339, "symmetry": "Eg", "relative_intensity": null, "raman_active": true, "kinetic_energy": "O 99%", "motion": "turns AlO₆ groups"}, {"frequency_cm-1": 357, "symmetry": "Eu (⊥ c)", "relative_intensity": 35, "raman_active": false, "kinetic_energy": "O 92%", "motion": "bends AlO₆ groups"}, {"frequency_cm-1": 397, "symmetry": "Au (∥ c)", "relative_intensity": 34, "raman_active": false, "kinetic_energy": "O 87%", "motion": "bends AlO₆ groups"}, {"frequency_cm-1": 402, "symmetry": "Eu (⊥ c)", "relative_intensity": 38, "raman_active": false, "kinetic_energy": "O 59%, Al 38%"}, {"frequency_cm-1": 418, "symmetry": "Eg", "relative_intensity": null, "raman_active": true, "kinetic_energy": "O 99%", "motion": "stretches Lu–O"}, {"frequency_cm-1": 422, "symmetry": "Ag", "relative_intensity": null, "raman_active": true, "kinetic_energy": "O 99%", "motion": "turns AlO₆ groups"}, {"frequency_cm-1": 423, "symmetry": "Au (∥ c)", "relative_intensity": 4, "raman_active": false, "kinetic_energy": "O 96%", "motion": "bends AlO₆ groups"}, {"frequency_cm-1": 424, "symmetry": "Eu (⊥ c)", "relative_intensity": 70, "raman_active": false, "kinetic_energy": "O 58%, Al 41%", "motion": "bends AlO₆ groups"}, {"frequency_cm-1": 434, "symmetry": "Ag", "relative_intensity": null, "raman_active": true, "kinetic_energy": "O 99%", "motion": "bends AlO₆ groups"}, {"frequency_cm-1": 443, "symmetry": "Au (∥ c)", "relative_intensity": 3, "raman_active": false, "kinetic_energy": "O 82%, Al 17%", "motion": "bends AlO₆ groups"}, {"frequency_cm-1": 447, "symmetry": "Ag", "relative_intensity": null, "raman_active": true, "kinetic_energy": "O 99%", "motion": "bends AlO₆ groups"}, {"frequency_cm-1": 452, "symmetry": "Au (∥ c)", "relative_intensity": 80, "raman_active": false, "kinetic_energy": "Al 57%, O 41%", "motion": "stretches Al–O antisymmetrically"}, {"frequency_cm-1": 472, "symmetry": "Eg", "relative_intensity": null, "raman_active": true, "kinetic_energy": "O 99%", "motion": "stretches Al–O antisymmetrically"}, {"frequency_cm-1": 480, "symmetry": "Eu (⊥ c)", "relative_intensity": 89, "raman_active": false, "kinetic_energy": "O 54%, Al 45%", "motion": "stretches Al–O antisymmetrically"}, {"frequency_cm-1": 513, "symmetry": "Au (∥ c)", "relative_intensity": 5, "raman_active": false, "kinetic_energy": "O 75%, Al 24%", "motion": "stretches Lu–O"}, {"frequency_cm-1": 525, "symmetry": "Eg", "relative_intensity": null, "raman_active": true, "kinetic_energy": "O 99%", "motion": "bends AlO₆ groups"}, {"frequency_cm-1": 556, "symmetry": "Eu (⊥ c)", "relative_intensity": 1, "raman_active": false, "kinetic_energy": "O 99%", "motion": "bends AlO₆ groups"}, {"frequency_cm-1": 596, "symmetry": "Eg", "relative_intensity": null, "raman_active": true, "kinetic_energy": "O 99%", "motion": "bends AlO₆ groups"}, {"frequency_cm-1": 613, "symmetry": "Au (∥ c)", "relative_intensity": 3, "raman_active": false, "kinetic_energy": "O 97%", "motion": "bends AlO₆ groups"}, {"frequency_cm-1": 632, "symmetry": "Eu (⊥ c)", "relative_intensity": 3, "raman_active": false, "kinetic_energy": "O 95%", "motion": "bends AlO₆ groups"}, {"frequency_cm-1": 649, "symmetry": "Ag", "relative_intensity": null, "raman_active": true, "kinetic_energy": "O 99%", "motion": "stretches Al–O symmetrically"}, {"frequency_cm-1": 665, "symmetry": "Ag", "relative_intensity": null, "raman_active": true, "kinetic_energy": "O 99%", "motion": "stretches Al–O symmetrically"}]}, "ground_state": {"method": "r²SCAN", "program": "dft", "energy_above_hull_meV_per_atom": 33, "magnetic_order": "none"}, "notes_on_the_results": {"notes": ["The second strongest line, at 480 cm⁻¹, is 89% as strong as the strongest, so a small error could make them change places.", "The Born charges, as means over directions and each element's atoms, are 3.53 for Lu, 3.13 for Al and −2.28 for O. A line's dipole needn't follow from the mean Born charges, since their principal values run from −2.72 to −1.75 for O."]}, "run_times": {"this_property": ["r²SCAN DFPT Γ-point phonons, permittivity and Born charges with their ground state (20 atoms, 54 k-points, further k-points of its own for the field's response): 5 s on one H100 GPU."]}}